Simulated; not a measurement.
{"formula": "Rb4LaNp3O12", "space_group": "C2/m", "property": "relaxed structure and formation energy", "method": {"name": "r²SCAN+U (U = 1 eV on Np)", "program": "dft", "known_error": "On 18 oxides and halides of Np and Pu in our tests, each left out of the fit of its elements' energies, it missed measured formation enthalpies by 0.04 eV per atom on average, but, partly against estimated enthalpies, it put some halides 0.05 to 0.27 too low. Its competing phases and elements may have used any of our builds."}, "notes": ["A learned potential took the relaxation's first steps, and DFT finished it. No distortion of lower symmetry was looked for, except any that an order of spins or orbitals brings, so the crystal may be unstable against one.", "The values with spin–orbit coupling rest on a further run, with no atom moved and the spins started along c. All the others leave it out.", "The energies of the metals with a U, and of O₂, F₂ and Cl₂, each have a shift that is fitted to measured formation enthalpies.", "A label such as Rb1 counts that element's sites, in the structure's order.", "The formation energy is relative to bcc Rb, double hcp La, Np's fitted energy and O₂'s fitted energy.", "Our list of phases has no other structure of this formula, so none was compared.", "The moments on neptunium are the spins alone, without the orbital moment, which opposes the spin and is usually as large or larger. The real moments on neptunium, and their order, may be quite different, or they may vanish.", "Neptunium has no stable isotope, so this crystal is radioactive.", "The formation energy isn't corrected for spin–orbit coupling.", "In our tests on NpO₂ and PuO₂, the gap in r²SCAN+U was 0.9 to 1.4 eV too narrow (against the measured gaps in McCleskey et al., J. Appl. Phys. 113, 013515, 2013).", "With spin–orbit coupling a gap in r²SCAN+U is usually too narrow, so it needn't be nearer the real one than the gap without.", "r²SCAN+U can choose the wrong magnetic order, or give one to a crystal that really has none.", "With a U, an order of the f orbitals can distort a crystal far more than it really does."], "caution": "Some of these results are doubtful; see the notes after them.", "values": {"formation_energy_eV_per_atom": -2.918, "energy_above_hull_meV_per_atom": 16, "band_gap_eV": 1.78, "density_g_per_cm3": 6.9, "volume_Å3_per_atom": 16.65, "magnetic_order": "antiferromagnetic", "kind_of_order_is_decided_in_this_method": null, "net_moment_μB_per_formula_unit": 0.0, "band_gap_with_spin_orbit_eV": 1.36, "dimensions_of_bonding": 3, "is_polar": false, "nearest_neighbours_Å": {"Np–O": 1.95, "La–O": 2.38, "Rb–O": 3.08}, "neighbours": {"Rb1, Rb2 and Rb3": "12 O at 3.08 to 3.11 Å [RbO₁₂ cuboctahedron]", "La": "6 O (4 at 2.38 and 2 at 2.41 Å) [LaO₆ octahedron]", "Np1": "6 O (2 at 1.95 and 4 at 2.29 Å, the nearest two 180° apart) [NpO₆ octahedron, uneven bonds]", "Np2": "6 O (2 at 1.99, 2 at 2.08 and 2 at 2.18 Å) [NpO₆ octahedron]", "O1 and O3": "2 Np at 2.08 to 2.29 Å (180° apart) and 4 Rb at 3.08 to 3.09 Å", "O2 and O4": "1 Np at 1.95 to 1.99 Å, 1 La at 2.38 to 2.41 Å and 4 Rb at 3.08 to 3.11 Å"}, "shortest_distances_of_other_pairs_Å": {"Rb–La": 3.78, "Rb–Np": 3.78}, "lowest_mixture_of_other_formulas": [{"formula": "Rb2NpO4", "space_group": "I4/mmm", "share_of_atoms": 0.7, "formation_energy_eV_per_atom": -2.655, "structure_is_from": "the Materials Project"}, {"formula": "LaNpO4", "space_group": "R-3m", "share_of_atoms": 0.3, "formation_energy_eV_per_atom": -3.585, "structure_is_by_analogy": true}], "energy_above_that_mixture_meV_per_atom": 16}, "structure": {"cell": {"a": 8.72, "b": 12.358, "c": 7.554, "beta": 125.11}, "sites": [["Rb", "2a", 0, 0, 0], ["Rb", "2b", 0, 0.5, 0], ["Rb", "4f", 0.25, 0.25, 0.5], ["La", "2c", 0, 0, 0.5], ["Np", "2d", 0, 0.5, 0.5], ["Np", "4e", 0.25, 0.25, 0], ["O", "4g", 0, 0.25, 0], ["O", "4i", 0.2748, 0, 0.4973], ["O", "8j", 0.1312, 0.3692, 0.7618], ["O", "8j", 0.1362, 0.1359, 0.7718]], "relaxed_in": "r²SCAN+U (U = 1 eV on Np)", "before_relaxation": {"source": "a calculated one from the Alexandria database", "space_group": "Im-3m", "cell": {"a": 8.776}, "sites": [["Rb", "8c", 0.25, 0.25, 0.25], ["La", "2a", 0, 0, 0], ["Np", "6b", 0, 0.5, 0.5], ["O", "12d", 0.25, 0, 0.5], ["O", "12e", 0.2728, 0, 0]]}}, "notes_on_the_results": {"notes": ["The hull is built from a list of measured and predicted phases of these elements, in the same method. Most of those were relaxed by a learned potential and then loosely by DFT, which in a few left the potential's cell as it was. Where a further search of such a phase's structure and magnetic order ended lower and lowers the hull, that result counts.", "The crystal's structure is within 0.1 Å of space group I4/mmm.", "The crystal's relaxation began in space group Im-3m with 20 atoms in the primitive cell, and didn't keep that symmetry.", "Through its 6 O, La shares corners with 6 Np. Through its 6 O, each Np shares corners with 2 La and 4 Np (Np–O–Np 180°). That count leaves out Rb.", "Occupations of the f shells' natural orbitals, out of 1 for each spin, with U = 1 eV on Np: Np2, majority 1.00, 0.43, 0.36, 0.29, 0.16, 0.13, 0.12 and minority 0.32, 0.25, 0.20, 0.14, 0.13, 0.12, 0.00; Np1, majority 0.99, 0.98, 0.45, 0.19, 0.18, 0.08, 0.07 and minority 0.31, 0.15 × 2, 0.08 × 2, 0.04, 0.00. These 5f orbitals are found without spin–orbit coupling, which would mix them, so the real states are combinations of them.", "The electrons with a U may settle in several states, and this is the lowest that a search found in this cell. The orbitals with a U have less symmetry than the starting structure, and the atoms were free to follow.", "Whether the band gap is direct is left open, since the calculated cell, of 40 atoms, is nearly 8 copies of a smaller one, whose bands it folds together.", "Its band edges weren't searched for again with spin–orbit coupling, so its gap with that may be too wide."]}, "run_times": {"relaxation_and_ground_state": ["The learned potential PET-OMat, first guess at the structure, which DFT may not use (20 atoms): 12 s on 4 vCPUs (AMD EPYC).", "r²SCAN+U single point, 7 runs (20 atoms): from 37 s to 4.0 min (both of those: 3×3×3 k-mesh, spin-polarised) on 4 vCPUs (Intel Xeon), summing to 10 min.", "r²SCAN+U single point, 33 runs (spin-polarised): from 13 s (20 atoms, 3×3×3 k-mesh, light settings) to 4.4 min (40 atoms, 54 k-points, light settings) on 16 vCPUs, summing to 27 min.", "r²SCAN+U search for the lowest filling of the orbitals, 3 runs (spin-polarised, light settings): from 75 s (40 atoms, 4 k-points) to 10 min (20 atoms, 8 k-points) on 4 vCPUs (Intel Xeon), summing to 20 min.", "r²SCAN+U relaxation, 13 runs (spin-polarised): from 55 s (20 atoms, 5×5×5 k-mesh, 6 steps) to 17 min (40 atoms, 75 k-points, 4 steps) on 16 vCPUs, summing to 78 min.", "r²SCAN+U single point with band energies, 3 runs (40 atoms, spin-polarised): from 84 s (12 k-points, bands at 9 k-points) to 8.2 min (54 k-points, bands at 48 k-points) on 16 vCPUs (Intel Xeon), summing to 12 min.", "r²SCAN+U+SOC single point with band energies (40 atoms, 12 k-points, bands at 9 k-points): 22 min on 16 vCPUs (Intel Xeon).", "Together these used 39 vCPU-hours."]}}